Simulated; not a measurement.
{"formula": "KCeGeSe4", "space_group": "P2_1", "property": "Bader charges", "method": {"name": "r²SCAN+rVV10, with Bader's analysis of the density", "program": "our DFT code", "known_error": "In our tests on over 100 crystals, our DFT code's and VASP's mean charges of an element differed by 0.01 e in the median, and by about 0.3 e at most, in perchlorates, where our DFT code's match a calculation with all the electrons."}, "notes": ["A Bader charge is not an oxidation state: in a salt it's usually smaller, and in an alloy it also counts how the atoms share the space.", "Our own script averages the atoms' charges, and gives any maximum of the density on a bond between two like atoms of a non-metal or metalloid to those atoms.", "The remaining notes are on the crystal's structure and ground state.", "r²SCAN leaves the 4f electron of trivalent Ce at the Fermi level, which can make an insulator a metal. A partly filled 4f shell has several states in r²SCAN, and a calculation can end in one that is up to 0.1 eV per atom above the lowest.", "r²SCAN+rVV10 can choose the wrong magnetic order, or give one to a crystal that really has none."], "caution": "The crystal's structure or ground state is in some doubt; see the notes after the results.", "structure": {"cell": {"a": 6.866, "b": 7.031, "c": 8.885, "beta": 107.93}, "sites": [["K", "2a", 0.2461, 0, 0.4381], ["Ce", "2a", 0.2659, 0.0106, 0.9431], ["Ge", "2a", 0.2838, 0.4752, 0.1841], ["Se", "2a", 0.0779, 0.4228, 0.9208], ["Se", "2a", 0.0865, 0.4723, 0.3549], ["Se", "2a", 0.4678, 0.732, 0.7656], ["Se", "2a", 0.4886, 0.75, 0.22]], "relaxed_in": "r²SCAN+rVV10", "starting_structure": "a calculated one from the Materials Project"}, "values": {"mean_charges_e": {"K": 0.84, "Ce": 1.83, "Ge": 1.0, "Se": -0.92}, "mean_basin_volumes_Å3": {"K": 22.2, "Ce": 21.3, "Ge": 14.7, "Se": 36.4}}, "ground_state": {"method": "r²SCAN+rVV10", "program": "our DFT code", "energy_above_hull_meV_per_atom": 0, "magnetic_order": "ferromagnetic", "kind_of_order_is_decided_in_this_method": false}, "notes_on_the_results": {"notes": ["The remaining notes are on the crystal's structure and ground state.", "The magnetic order is undecided, since the lowest states are too close to rank with confidence.", "Beside the open 4f shell of trivalent Ce, the gap in r²SCAN+rVV10 usually opens at the 4f levels, and one of this size was typically a third of HSE06's in our tests."]}, "run_times": {"this_property": ["Our DFT code, r²SCAN+rVV10 single point with Bader charges (14 atoms, 96 k-points, spin-polarised): 8.2 min on 16 vCPUs (AMD EPYC)."]}}